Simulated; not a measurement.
{"formula": "ScRuSb", "space_group": "Pnma", "property": "optical response and colour of a metal", "method": {"name": "r²SCAN", "program": "dft", "known_error": "In our tests on 21 metals, its reflectance near 633 nm missed the measured one by 4 percentage points in the median, but by 19 to 28 in copper, TiN and AuAl₂, and in an earlier test by 38 in VN."}, "notes": ["The spectrum is that of independent particles, without local fields or spin–orbit coupling. The free electrons' damping isn't calculated, but taken as 0.1 eV. The transitions between bands are smeared by 0.1 eV, and their lifetimes, which would smooth peaks and dips, are left out.", "A reflectance is a flat surface's at normal incidence, and the colour is that of its mirror reflection in daylight. They and ε are means over polarisations. The film is free-standing and has that mean ε, and the sunlight is AM1.5G. The sphere is far smaller than the wavelength, and a value for a range is a mean over photon energy."], "caution": "Some of these results are doubtful; see the notes after them.", "values": {"unscreened_plasma_energy_of_free_electrons_eV": null, "polarisation_of_plasmon_and_onset": "none, as they are those of the mean ε", "lowest_plasmon_eV": null, "interband_onset_eV": null, "reflectance_percent": {"450 nm": 46, "550 nm": 48, "633 nm": 49, "650 nm": 48}, "permittivity_at_633_nm": {"ε1": 9.7, "ε2": 21}, "interband_ε2": {"0.5 eV": 13, "0.75 eV": 28, "1 eV": 30, "1.25 eV": 29, "1.5 eV": 22, "2 eV": 21, "3 eV": 14, "5 eV": 8.7}, "colour_CIELAB": {"L*": 75, "a*": 2, "b*": 2, "C*": 3}, "sunlight_absorbed_by_an_opaque_piece_percent": 50, "daylight_through_a_10_nm_film_percent": 25, "width_of_hyperbolic_range_eV": 0.0, "absorption_of_a_small_sphere_in_water_um2_per_um3": {"400 to 700 nm": 12, "700 to 1350 nm": 4.3}, "mean_interband_ε2_from_800_to_2500_nm": 26}, "structure": {"cell": {"a": 6.837, "b": 4.475, "c": 7.509}, "sites": [["Sc", "4c", 0.0057, 0.25, 0.2104], ["Ru", "4c", 0.3491, 0.25, 0.9469], ["Sb", "4c", 0.2287, 0.25, 0.6113]], "relaxed_in": "r²SCAN", "starting_structure": "a calculated one from the Alexandria database"}, "ground_state": {"method": "r²SCAN", "program": "dft", "energy_above_hull_meV_per_atom": 51, "magnetic_order": "none"}, "notes_on_the_results": {"notes": ["In this method it is a semimetal, whose few free carriers depend on how the Fermi level is smeared. Their plasma energy comes out about 1.3 eV (1.2 along a, 1.4 along b and 1.2 along c), which is too rough to count as a value, and the plasmon gets none either.", "Up to 8 eV, the mean ε₂ of the transitions between bands has a local peak of 30 at 1.0 eV. It is already over 1 at 0.3 eV, the lowest energy that is looked at, so no onset is given.", "At 633 nm, depending on the polarisation, it reflects 45% along a, 51% along b and 51% along c, a contrast of 6 points.", "The absorption of a small sphere of it in water has no strong, clear peak between 0.5 and 5 eV, but rises to 56 μm² per μm³ by 5 eV. The sphere's plasmon needs ε₁ near −3.5 and a small ε₂.", "From 4.33 eV to 5.29 eV, ε₁ is negative for one polarisation and positive for another, and that is the widest of several such stretches. But to count as hyperbolic it has to be larger in size than ε₂ in both, and no such range is 0.05 eV wide. Within that stretch it comes nearest at 4.79 eV, where ε is −0.76 + 9.7i along a, −1.2 + 9.3i along b and 1.2 + 9.6i along c."]}, "run_times": {"this_property": ["r²SCAN single point with independent-particle optics (12 atoms, 280 k-points, 140-point k-mesh for the optics, 193 bands, k·p interpolation between the k-points): 4.2 min on 4 vCPUs (Intel Xeon)."]}}